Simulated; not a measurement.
{"formula": "Co4NiPt", "space_group": "P6/mmm", "property": "magnetic ground state among collinear orders", "method": {"name": "r²SCAN", "program": "dft", "known_error": "On metals of V to Ni other than oxides and halides in our tests, it told rightly whether a magnet has a net moment or is an antiferromagnet in 82 of 96, made strong magnets' net moments 14% too large on average, and gave moments to 13 of 22 that have no magnetic order. Its competing phases and elements may have used any of our builds. Put on one zero, their energies agreed within 0.13 meV per atom in nine of ten, but about one magnetic run in fifty ended in another state."}, "notes": ["The moments are spins alone, and a site's is that within a sphere whose radius is about 0.4 of its atom's shortest bond.", "The values with spin–orbit coupling rest on a further run, with no atom moved and the spins started along c. All the others leave it out.", "Moments that are too large can reverse the polarisation's sign, as they do in iron.", "r²SCAN puts the magnetic metals Cr, Fe and Co too low in energy beside many of their compounds, so one that has been made can seem unstable, most of all where that element is among its competing phases.", "In our tests r²SCAN made most magnetic metals' net moments too large, a few by over half. A weak moment can be several times too large, and even a large one may not be real."], "caution": "Some of these results are doubtful; see the notes after them.", "structure": {"cell": {"a": 4.044, "c": 4.986}, "sites": [["Co", "4h", "1/3", "2/3", 0.2401], ["Ni", "1a", 0, 0, 0], ["Pt", "1b", 0, 0, 0.5]], "relaxed_in": "r²SCAN", "starting_structure": "a calculated one from the Alexandria database"}, "values": {"magnetic_order": "ferromagnetic", "kind_of_order_is_decided_in_this_method": true, "net_moment_μB_per_formula_unit": 9.11, "magnetisation_T": 1.5, "site_moments_μB": {"Co": 2.1, "Ni": 0.84, "Pt": 0.38}, "spin_polarisation_at_fermi_level_percent": -61, "with_spin_orbit": {"sizes_of_spin_moments_μB": {"Co": 2.08, "Ni": 0.82, "Pt": 0.37}, "net_spin_moment_μB_per_formula_unit": 9.01}, "without_it_on_the_same_k_points": {"sizes_of_spin_moments_μB": {"Co": 2.09, "Ni": 0.82, "Pt": 0.37}, "net_spin_moment_μB_per_formula_unit": 9.02}, "list_of_orders": [{"order": "parallel spins", "energy_meV_per_magnetic_atom": 0}, {"order": "spins opposed in none of the Co–Co pairs at 2.34 Å, none at 2.39 Å and all at 2.59 Å", "energy_meV_per_magnetic_atom": 79}, {"order": "spins opposed in none of the Co–Co pairs at 2.34 Å, all at 2.39 Å and none at 2.59 Å (no moment on Ni)", "energy_meV_per_magnetic_atom": 146}, {"order": "spins opposed in 1/3 of the Co–Co pairs at 2.34 Å, none at 2.39 Å and none at 2.59 Å (0.6 μB on Ni)", "energy_meV_per_magnetic_atom": 192}, {"order": "spins opposed in all of the Co–Co pairs at 2.34 Å, none at 2.39 Å and none at 2.59 Å (0.1 μB on Ni)", "energy_meV_per_magnetic_atom": 348}]}, "ground_state": {"method": "r²SCAN", "program": "dft", "energy_above_hull_meV_per_atom": 52}, "notes_on_the_results": {"notes": ["By their coarse meshes of k-points, the list's energies can be several meV off.", "The polarisation is averaged over about 0.1 eV, and is negative since it favours the minority spin.", "This is the lowest state found from 17 collinear starts. The list's distances and energies, per Co or Ni atom, are from rougher runs with fewer k-points, on the structure relaxed from parallel spins. With the two compared states relaxed and with the full k-points, the best other state lies 75 meV per Co or Ni atom higher. The list leaves out further states, from +204 up."]}}